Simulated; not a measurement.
{"formula": "BiCuS2", "space_group": "Pnma", "property": "relaxed structure and formation energy", "method": {"name": "r²SCAN+rVV10", "program": "dft", "known_error": "On compounds with a large volume per atom in our tests, it missed measured formation enthalpies by 0.06 eV per atom and volumes by 1.7% on average. Its competing phases and elements may have used any of our builds. Put on one zero, their energies agreed within 0.13 meV per atom in nine of ten, but about one magnetic run in fifty ended in another state."}, "notes": ["A learned potential took the relaxation's first steps, and DFT finished it. No distortion of lower symmetry was looked for, except any that an order of spins or orbitals brings, so the crystal may be unstable against one.", "The values with spin–orbit coupling rest on a further run, with no atom moved. All the others leave it out. In our tests on four compounds of Pb, formation energies lay 0.12 eV per atom below measured enthalpies on average without the coupling, and 0.03 below with it.", "The hull is built from a list of measured and predicted phases of these elements, in the same method. Most of those were relaxed by a learned potential and then loosely by DFT, which in a few left the potential's cell as it was.", "In our tests the cohesive energies of 22 transition metals missed by 0.4 eV per atom on average, and a compound carries its elements' errors in proportion.", "Without spin–orbit coupling, which lowers free atoms of Tl, Pb, Bi and Po, the cohesive energy is too high.", "A label such as S1 counts that element's sites, in the structure's order.", "The formation energy is relative to rhombohedral Bi, fcc Cu and orthorhombic S₈.", "r²SCAN+rVV10 puts Cu's and Ag's filled d levels too high, so such a compound's gap is typically 0.6 to 1.1 eV too narrow, and can close.", "With spin–orbit coupling a gap in r²SCAN+rVV10 is usually too narrow, so it needn't be nearer the real one than the gap without."], "structure": {"cell": {"a": 6.18, "b": 3.891, "c": 14.362}, "sites": [["Bi", "4c", 0.2323, 0.25, 0.0623], ["Cu", "4c", 0.2443, 0.25, 0.8285], ["S", "4c", 0.1389, 0.25, 0.4011], ["S", "4c", 0.377, 0.25, 0.6804]], "relaxed_in": "r²SCAN+rVV10", "before_relaxation": {"source": "a measured one from the Crystallography Open Database", "space_group": "Pnma", "cell": {"a": 6.134, "b": 3.911, "c": 14.548}, "sites": [["Bi", "4c", 0.2315, 0.25, 0.0629], ["Cu", "4c", 0.2492, 0.25, 0.8279], ["S", "4c", 0.1353, 0.25, 0.4024], ["S", "4c", 0.3739, 0.25, 0.6774]]}}, "values": {"formation_energy_eV_per_atom": -0.37, "energy_above_hull_meV_per_atom": 0, "cohesive_energy_eV_per_atom": 3.58, "band_gap_eV": 0.72, "gap_is_direct": false, "least_direct_gap_eV": 0.89, "density_g_per_cm3": 6.48, "volume_Å3_per_atom": 21.58, "magnetic_order": "none", "formation_energy_with_spin_orbit_eV_per_atom": -0.313, "band_gap_with_spin_orbit_eV": 0.55, "least_direct_gap_with_spin_orbit_eV": 0.68, "dimensions_of_bonding": 3, "is_polar": false, "nearest_neighbours_Å": {"Cu–S": 2.27, "Bi–S": 2.57}, "neighbours": {"Bi": "5 S (1 at 2.57, 2 at 2.67 and 2 at 3.13 Å) [1 more S at 3.70 Å]", "Cu": "4 S (1 at 2.27, 1 at 2.28 and 2 at 2.32 Å) [CuS₄ tetrahedron]", "S1": "2 Cu at 2.32 Å (114° apart) and 3 Bi (1 at 2.57 and 2 at 3.13 Å)", "S2": "2 Cu at 2.27 and 2.28 Å (114° apart) and 2 Bi at 2.67 Å"}, "shortest_distances_of_other_pairs_Å": {"Bi–Cu": 3.36, "Cu–Cu": 3.83, "Bi–Bi": 3.89}, "lowest_mixture_of_other_formulas": [{"formula": "Bi2S3", "space_group": "Pnma", "share_of_atoms": 0.625, "formation_energy_eV_per_atom": -0.454, "structure_is_from": "the Materials Project"}, {"formula": "Cu3S2", "space_group": "P-42_1m", "share_of_atoms": 0.312, "formation_energy_eV_per_atom": -0.267, "structure_is_by_analogy": true}, {"formula": "Cu", "share_of_atoms": 0.062}], "energy_above_that_mixture_meV_per_atom": -3}, "measured": ["Measured at an unlisted temperature: a = 6.134 Å, b = 3.911 Å and c = 14.548 Å (Kyono and Kimata, American Mineralogist, 2005; COD 9003581). The relaxed volume is 1.1% smaller. In the measured cell, the relaxed fractional coordinates put every atom within 0.05 Å of its measured place.", "The measured hardness is 1.94 GPa, a mean Vickers hardness, by microindentation, on polished sections of the mineral (Young, thesis, 1961).", "The measured thermal conductivity of the lattice is 0.5 W/(m K), at 300 K (quoted by Skoug, thesis, 2011).", "Measured: band gap 1.65 eV.", "Measured: band gap 1.65 eV (approximate value).", "Measured: density 6.38 g/cm³ (emplectite, 298 K).", "Measured: density 6.38 g/cm³ (emplectite).", "Measured: formation enthalpy -138.2 kJ/mol (298 K, EMF).", "Measured: volume 21.85 Å³/atom (diffraction).", "Measured: volume 21.81 Å³/atom (diffraction)."], "notes_on_the_results": {"notes": ["Through its 5 S, Bi shares edges with 4 Bi and 1 Cu, and corners with 8 Cu. Through its 4 S, Cu shares an edge with 1 Bi, and corners with 8 Bi and 4 Cu (Cu–S–Cu 114°).", "The strongest bonds, judged by their lengths, form layers, but the longer bonds between those, of which the shortest is Bi–S at 3.13 Å, add up to enough for the network to count as three-dimensional. They wouldn't if all were about 0.1 Å longer, so calling it three-dimensional says little about how firmly the layers hold.", "Learned potentials relaxed some other structures of this formula and put them higher, and DFT didn't calculate them. The nearest are in space groups Cc, R-3m and P4/mmm, and are estimated to lie about 60, 105 and 240 meV per atom higher.", "The relaxed crystal is itself among the listed phases, one from the Materials Project, and the Materials Project or the COD lists a sample in its space group.", "No moments survive from a start with parallel spins.", "The band gap is indirect, from a point near k = (0, 0, 0.22) to a point near k = (0.5, 0.43, 0.5). The least direct gap lies at a point near k = (0.27, 0, 0). Here k is in the reciprocal axes of the conventional cell.", "Spin–orbit coupling changes the gap by at most a third, and on average narrows the direct gaps by under a third of the least one, so the bands are taken not to be inverted by it."]}, "run_times": {"relaxation_and_ground_state": ["r²SCAN+rVV10 single point, 2 runs (16 atoms): 14 s (32 k-points) and 19 s (24 k-points, spin-polarised) on 4 vCPUs (AMD EPYC).", "r²SCAN+rVV10 single point (16 atoms, 128 k-points): 9 s on 16 vCPUs (AMD EPYC).", "r²SCAN+rVV10 relaxation, 2 runs (16 atoms): 11 s (112 k-points, 2 steps) and 19 s (48 k-points, 9 steps) on 16 vCPUs (AMD EPYC).", "r²SCAN+rVV10 single point with band energies, 3 runs (16 atoms, 80 k-points): from 7 s (bands at 22 k-points) to 17 s (bands at 103 k-points) on 16 vCPUs (AMD EPYC), summing to 35 s.", "r²SCAN+rVV10+SOC single point with band energies, 2 runs (16 atoms, 32 k-points): 16 s (with a search for the band edges over many further k-points) and 18 s (bands at 17 k-points) on 16 vCPUs (AMD EPYC).", "Together these used 31 vCPU-minutes."]}}